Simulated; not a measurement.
{"formula": "Ti2NiPd9", "space_group": "P4/mmm", "property": "relaxed structure and formation energy", "method": {"name": "r²SCAN", "program": "dft", "known_error": "On magnetic metals in our tests, it missed measured formation enthalpies by 0.08 eV per atom and volumes by 2% on average. Its competing phases and elements may have used any of our builds. Put on one zero, their energies agreed within 0.13 meV per atom in nine of ten, but about one magnetic run in fifty ended in another state."}, "notes": ["A learned potential took the relaxation's first steps, and DFT finished it. No distortion of lower symmetry was looked for, except any that an order of spins or orbitals brings, so the crystal may be unstable against one.", "The hull is built from a list of measured and predicted phases of these elements, in the same method. Most of those were relaxed by a learned potential and then loosely by DFT, which in a few left the potential's cell as it was.", "In our tests the cohesive energies of 22 transition metals missed by 0.4 eV per atom on average, and a compound carries its elements' errors in proportion.", "The states at the Fermi level are averaged over about 0.1 eV.", "A label such as Pd1 counts that element's sites, in the structure's order.", "The formation energy is relative to ω-Ti (lower in r²SCAN than its usual form), ferromagnetic fcc Ni and fcc Pd (ferromagnetic in r²SCAN, unlike the real metal; the moments lower that metal by about 10 meV per Pd atom).", "Our list of phases has no other structure of this formula, so none was compared.", "r²SCAN can give a metal moments that are too large, or that the real one lacks, and can choose the wrong order."], "structure": {"cell": {"a": 3.89, "c": 11.581}, "sites": [["Ti", "2g", 0, 0, 0.3263], ["Ni", "1a", 0, 0, 0], ["Pd", "1c", 0.5, 0.5, 0], ["Pd", "2e", 0, 0.5, 0.5], ["Pd", "2h", 0.5, 0.5, 0.3342], ["Pd", "4i", 0, 0.5, 0.1679]], "relaxed_in": "r²SCAN", "before_relaxation": {"source": "a calculated one from the Alexandria database", "space_group": "P4/mmm", "cell": {"a": 3.919, "c": 11.701}, "sites": [["Ti", "2g", 0, 0, 0.3264], ["Ni", "1a", 0, 0, 0], ["Pd", "1c", 0.5, 0.5, 0], ["Pd", "2e", 0, 0.5, 0.5], ["Pd", "2h", 0.5, 0.5, 0.3338], ["Pd", "4i", 0, 0.5, 0.1675]]}}, "values": {"formation_energy_eV_per_atom": -0.449, "energy_above_hull_meV_per_atom": 29, "cohesive_energy_eV_per_atom": 4.69, "band_gap_eV": 0.0, "states_at_fermi_level_per_eV_per_atom": 0.54, "unenhanced_sommerfeld_coefficient_mJ_per_K2_per_mol_of_atoms": 1.28, "density_g_per_cm3": 10.54, "volume_Å3_per_atom": 14.6, "magnetic_order": "antiferromagnetic", "kind_of_order_is_decided_in_this_method": true, "net_moment_μB_per_formula_unit": 0.0, "dimensions_of_bonding": 3, "is_polar": false, "nearest_neighbours_Å": {"Ti–Pd": 2.67, "Pd–Pd": 2.73, "Ni–Pd": 2.75}, "neighbours": {"Ti": "12 Pd (4 at 2.67, 4 at 2.75 and 4 at 2.80 Å) [cuboctahedron]", "Ni": "12 Pd at 2.75 Å [cuboctahedron]", "Pd1": "8 Pd at 2.75 Å and 4 Ni at 2.75 Å [cuboctahedron]", "Pd2": "8 Pd (4 at 2.73 and 4 at 2.75 Å) and 4 Ti at 2.80 Å [cuboctahedron]", "Pd3": "8 Pd (4 at 2.73 and 4 at 2.74 Å) and 4 Ti at 2.75 Å [cuboctahedron]", "Pd4": "2 Ti at 2.67 Å, 8 Pd (2 at 2.74 and 6 at 2.75 Å) and 2 Ni at 2.75 Å [cuboctahedron]"}, "shortest_distances_of_other_pairs_Å": {"Ti–Ni": 3.78, "Ti–Ti": 3.89, "Ni–Ni": 3.89}, "lowest_mixture_of_other_formulas": [{"formula": "TiPd5", "space_group": "Cmmm", "share_of_atoms": 0.75, "formation_energy_eV_per_atom": -0.491, "structure_is_by_analogy": true}, {"formula": "TiPd3", "space_group": "P6_3/mmc", "share_of_atoms": 0.167, "formation_energy_eV_per_atom": -0.658, "structure_is_from": "the Materials Project"}, {"formula": "Ni", "share_of_atoms": 0.083}], "energy_above_that_mixture_meV_per_atom": 29}, "run_times": {"relaxation_and_ground_state": ["The learned potential PET-OMat, first guess at the structure, which DFT may not use (12 atoms): 10 s on 4 vCPUs (Intel Xeon).", "r²SCAN single point, 3 runs (12 atoms): from 7 s (256 k-points, light settings) to 23 s (256 k-points, spin-polarised, light settings) on 4 vCPUs (AMD EPYC), summing to 41 s.", "r²SCAN single point, 7 runs (spin-polarised): from 16 s (24 atoms, 128 k-points, light settings) to 56 s (24 atoms, 320 k-points) on 16 vCPUs (AMD EPYC), summing to 3.4 min.", "r²SCAN relaxation (12 atoms, 256 k-points, spin-polarised, 5 steps): 13 s on 16 vCPUs (AMD EPYC).", "r²SCAN single point with band energies (24 atoms, 320 k-points, bands at 113 k-points, spin-polarised): 2.5 min on 16 vCPUs (AMD EPYC).", "Together these used 1.7 vCPU-hours."]}}